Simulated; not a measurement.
{"formula": "OsAl2", "space_group": "I4/mmm", "property": "relaxed structure and ground state", "method": {"name": "revPBE", "program": "dft", "in_general": "The crystal is relaxed with density functional theory in a plane-wave PAW code, using revPBE, a GGA functional, with spin. DFT starts from a learned potential's guess (PET-MAD or PET-OMat) where that lies near the starting structure, and from the starting structure too where the guess goes far. A few collinear magnetic orders are tried wherever a moment survives, and the relaxation keeps the starting symmetry unless such an order lowers it. All this is at 0 K, for perfectly ordered crystals, without zero-point energy, spin–orbit coupling, a Hubbard U or long-range dispersion forces."}, "values": {"volume_Å3_per_atom": 14.25, "density_g_per_cm3": 9.48, "formation_energy_eV_per_atom": -0.536, "band_gap_eV": 0.3, "least_direct_gap_eV": 1.2, "magnetic_order": "none"}, "structure": {"cell": {"a": 3.195, "c": 8.376}, "sites": [["Os", "2a", 0, 0, 0], ["Al", "4e", 0, 0, 0.3384]], "relaxed_in": "revPBE", "starting_structure": "a calculated one from the Materials Project", "before_relaxation": {"space_group": "I4/mmm", "cell": {"a": 3.155, "c": 8.303}, "sites": [["Os", "2a", 0, 0, 0], ["Al", "4e", 0, 0, 0.3387]]}}, "notes_on_the_results": {"notes": ["Relaxed OsAl₂: space group I4/mmm, 3 atoms in the primitive cell, 14.25 Å³ per atom, 9.48 g/cm³", "Neighbours: Os has 10 Al (8 at 2.63 and 2 at 2.83 Å). Al has 5 Os (4 at 2.63 and 1 at 2.83 Å) and 5 Al (4 at 2.70 and 1 at 2.71 Å). The shortest Os–Os distance is 3.20 Å.", "Formation energy: −0.536 eV per atom, from hcp Os (space group P6_3/mmc) and fcc Al (space group Fm-3m).", "Magnetism: no moments survive from a start with parallel spins.", "Band gap (revPBE): 0.30 eV, indirect, from a point near k = (0.22, 0.22, 0) to a point near k = (0.32, 0.32, 1). The least direct gap is 1.20 eV, at a point near k = (0.5, 0.37, 0.49). Here k is in the reciprocal axes of the conventional cell."]}, "run_times": {"this_calculation": ["revPBE single point, 3 runs (3 atoms): from 5 s (200 k-points, spin-polarised) to 7 s (864 k-points) on 4 vCPUs (Intel Xeon), summing to 18 s.", "revPBE relaxation (3 atoms, 512 k-points, 6 steps): 7 s on 4 vCPUs (Intel Xeon).", "revPBE single point with band energies, 3 runs (3 atoms, 512 k-points): from 4 s (bands at 56 k-points) to 6 s (bands at 286 k-points) on 4 vCPUs (Intel Xeon), summing to 15 s.", "Together these used 2.7 vCPU-minutes."]}}